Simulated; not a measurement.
{"formula": "Sr2Cu4AlSi3", "space_group": "P-4m2", "property": "plasma frequency and Fermi velocity", "method": {"name": "r²SCAN", "program": "The DFT code and BoltzTraP2 26.3.1", "known_error": "In our tests on 28 metals, its plasma frequencies missed the measured ones by 13% in the median and were mostly too high, most of all in the magnets Fe and FeSn, at 1.7 and 2.6 times the measured."}, "notes": ["BoltzTraP2 interpolated the bands from 288 irreducible k-points. The sums over the Fermi surface are at 300 K, without spin–orbit coupling. The plasma frequency is Drude's, unscreened. All electrons are taken to have one mean free path λ, which isn't calculated. Correlations that make electrons heavier are left out."], "structure": {"cell": {"a": 4.133, "c": 10.25}, "sites": [["Sr", "2g", 0, 0.5, 0.2426], ["Cu", "1a", 0, 0, 0], ["Cu", "1b", 0.5, 0.5, 0], ["Cu", "2g", 0, 0.5, 0.6338], ["Al", "1c", 0.5, 0.5, 0.5], ["Si", "1d", 0, 0, 0.5], ["Si", "2g", 0, 0.5, 0.8776]], "relaxed_in": "r²SCAN", "starting_structure": "a calculated one from the Alexandria database"}, "values": {"plasma_frequency_eV": 5.35, "rms_fermi_velocity_1e5_m_per_s": 7.05, "resistivity_times_mean_free_path_1e-16_ohm_m2": 12.6, "lowest_plasma_frequency_eV": 4.83, "highest_plasma_frequency_eV": 5.59, "resistivity_times_mean_free_path_along_best_axis_1e-16_ohm_m2": 11.2, "resistivity_times_mean_free_path_along_worst_axis_1e-16_ohm_m2": 16.5}, "ground_state": {"method": "r²SCAN", "program": "dft", "energy_above_hull_meV_per_atom": 75, "magnetic_order": "none"}, "notes_on_the_results": {"notes": ["The plasma frequency is 5.59 eV in the ab plane and 4.83 along c, with a root mean square of 5.35. On their own k-mesh, these sums have 0.39 states per eV and atom at the Fermi level.", "The resistivity times λ is 11.2 × 10⁻¹⁶ Ω m² in the ab plane and 16.5 along c, with a harmonic mean of 12.6."]}, "run_times": {"this_property": ["r²SCAN single point with band energies (10 atoms, 256 k-points, bands at 50 k-points): 24 s on 4 vCPUs (AMD EPYC).", "r²SCAN single point with band energies, 4 runs (10 atoms, 256 k-points): from 12 s (bands at 288 k-points) to 19 s (bands at 320 k-points) on 16 vCPUs (AMD EPYC), summing to 63 s.", "BoltzTraP2, band interpolation and Boltzmann transport, 3 runs (10 atoms, 6 bands): from 8 s (288 irreducible k-points) to 11 s (126 irreducible k-points) on 4 vCPUs (AMD EPYC), summing to 29 s.", "Together these used 20 vCPU-minutes."]}}